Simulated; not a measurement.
{"material": "amorphous Si₄₈Y₃₆Al₁₆ oxide", "nominal_atomic_percent": {"Al": 5.84, "O": 63.5, "Si": 17.52, "Y": 13.14}, "how_its_cells_were_made": "The learned potential PET-MAD-S 1.6 cooled 6 melts of about 100 atoms (starting temperature 3800 to 4400 K) at 85 to 97 K/ps, with its pressure corrected to DFT's, to 45% of their starting temperature, and then to 300 K in a few ps. VASP, in r²SCAN+rVV10 without spin, then relaxed each glass's atoms and volume at 0 K. Springs kept the hot anions from pairing. So fast a quench leaves more disorder than a real glass has, and the composition may really crystallise or unmix.", "cell": "Number 1 of 6. One cell's values scatter about the glass's.", "atoms_in_the_cell": {"Al": 6, "O": 66, "Si": 18, "Y": 14}, "structure": {"method": "A learned potential's quench, last relaxed in r²SCAN+rVV10 by our DFT code.", "cubic_cell_side_angstrom": 11.094, "positions_angstrom": {"Al": [[1.22, 11.0, 2.37], [8.88, 9.82, 6.56], [3.97, 7.38, 7.76], [7.19, 0.95, 7.72], [5.33, 5.59, 1.09], [6.94, 10.49, 9.95]], "O": [[1.42, 6.14, 8.96], [5.4, 10.17, 10.93], [10.02, 1.47, 9.88], [5.48, 8.33, 8.02], [10.87, 5.04, 10.77], [3.6, 2.65, 5.85], [0.74, 0.68, 0.83], [0.89, 6.67, 2.36], [3.81, 5.28, 2.0], [7.16, 6.27, 4.98], [6.06, 11.03, 8.54], [7.82, 0.44, 11.05], [1.68, 1.86, 9.96], [4.97, 4.03, 7.82], [2.62, 4.81, 10.84], [2.6, 0.74, 3.04], [1.64, 9.31, 1.99], [3.58, 2.87, 1.09], [4.53, 10.13, 2.73], [8.1, 8.46, 7.41], [2.72, 10.51, 10.63], [10.8, 0.04, 3.16], [5.45, 4.25, 5.24], [1.95, 5.16, 4.6], [0.11, 7.11, 6.86], [1.26, 1.36, 5.77], [9.75, 8.2, 2.67], [0.8, 8.42, 4.31], [10.17, 2.65, 2.51], [7.34, 6.41, 8.64], [8.1, 6.9, 0.59], [10.39, 1.63, 7.46], [5.52, 4.33, 10.92], [2.44, 7.49, 11.02], [9.38, 5.28, 2.22], [9.75, 1.6, 4.92], [2.23, 3.58, 8.08], [3.48, 6.45, 6.4], [4.24, 2.25, 9.76], [5.46, 7.27, 0.48], [2.86, 8.75, 8.05], [10.41, 10.17, 7.36], [8.55, 11.02, 8.69], [4.0, 6.36, 9.18], [10.17, 5.08, 8.19], [6.1, 2.02, 6.63], [9.92, 6.5, 4.57], [9.29, 8.94, 5.13], [7.06, 8.96, 1.68], [6.5, 5.34, 2.33], [3.04, 1.04, 7.81], [0.42, 10.71, 9.39], [7.25, 8.69, 9.96], [7.54, 2.25, 8.98], [7.74, 3.64, 4.26], [11.06, 3.7, 5.72], [5.38, 1.14, 3.66], [8.69, 3.05, 0.09], [7.8, 0.09, 6.26], [3.23, 7.7, 3.17], [8.23, 1.02, 2.88], [7.71, 4.48, 6.75], [3.6, 0.08, 5.32], [10.46, 7.38, 9.73], [1.33, 3.91, 1.87], [6.03, 2.06, 0.87]], "Si": [[8.46, 1.74, 10.26], [10.9, 2.12, 6.01], [10.9, 5.84, 9.37], [3.99, 0.25, 3.68], [7.06, 4.7, 5.29], [4.99, 3.22, 6.47], [2.76, 4.26, 1.27], [6.98, 7.94, 8.45], [2.81, 1.26, 6.14], [10.2, 0.34, 8.51], [10.3, 8.08, 4.21], [4.86, 2.82, 0.1], [9.81, 1.27, 3.29], [1.65, 7.96, 2.98], [6.95, 7.98, 0.41], [2.68, 6.24, 10.06], [1.4, 0.32, 10.51], [2.83, 2.38, 8.89]], "Y": [[6.38, 0.04, 1.77], [0.68, 8.57, 8.24], [1.47, 5.21, 6.75], [0.07, 4.74, 3.57], [3.84, 5.93, 4.33], [4.1, 10.3, 8.9], [7.22, 1.53, 4.78], [7.98, 6.89, 3.01], [10.34, 6.91, 0.9], [3.74, 8.91, 1.03], [9.12, 6.41, 6.74], [6.76, 4.38, 8.83], [7.91, 3.66, 2.02], [11.01, 2.94, 0.37]]}}, "density": {"method": "The volume that VASP's r²SCAN+rVV10 gave after the learned potential's quench.", "known_error": "It was 4% from the measured density (root mean square) in 45 oxide glasses and dense films.", "g_per_cm3": 3.61}, "thermal_conductivity": {"method": "Calculated by the harmonic theory of Allen and Feldman, in r²SCAN+rVV10 without spin, by our plane-wave PAW DFT code. That relaxed the cell's atoms again at its volume, to 0.003 eV/Å, and found its force constants by perturbation theory, at 500 eV and Γ. They were interpolated to 4×4×4 wavevectors, with the long-ranged forces of the Born charges. A mode's diffusivity sums its couplings to the others by the heat flux, and we gave that sum's delta function a Gaussian's standard deviation of 1.3 meV, which is four spacings of the lower half of the modes. The modes have Bose–Einstein statistics, and the structure is frozen at every temperature. Anharmonicity, the long free paths of sound waves, any electrons' heat and a film's interfaces are left out.", "known_error": "It usually reads low, and it failed its check on films. For about 55 bulk oxide glasses at room temperature, it gave a median 0.8 of the measured value, and 0.65 to 1.1 for eight in ten. About a quarter of those were measured as diffusivities, which we multiplied by our own heat capacities. For 19 oxide and nitride films the median was 0.8 too, but that range was 0.5 to 1.6, and it predicted the changes between one laboratory's films no better than assuming none. In–Zn and In–Ga–Zn oxides read 0.45 to 0.75, and no oxide of Hf or Zr could be checked. Other temperatures are nearly unchecked, and the cold values can be much lower still, as Si₃N₄'s was at 100 K.", "at_300_k_w_per_m_k": 0.778, "along_x_y_and_z_at_300_k_w_per_m_k": [0.786, 0.656, 0.894], "by_temperature_w_per_m_k": {"100 K": 0.398, "150 K": 0.55, "200 K": 0.653, "250 K": 0.726, "300 K": 0.778, "400 K": 0.847, "500 K": 0.889, "600 K": 0.915}}, "dielectric_response": {"method": "Perturbation theory in r²SCAN+rVV10 by our DFT code, on a shifted 2×2×2 mesh, with the ions' part from the harmonic modes at Γ. One soft mode can dominate that part in a cell.", "known_error": "These weren't themselves checked against measurements. In 356 oxide cells both constants were a median 2% above those of a method in VASP, whose static constant erred by about 25% against measured oxides. That one was 1.6 to 1.8 times too high for five of nine films with much La or Zr, and only 0.4 to 0.6 of the four highest measured constants, those of Nb₂O₅, SrTa₂O₆, LaLuO₃ and a bismuth borate.", "electronic_dielectric_constant": 2.91, "static_dielectric_constant": 9.21, "mean_born_charges_e": {"Al": 2.79, "O": -1.89, "Si": 3.21, "Y": 3.61}}, "run_times": ["r²SCAN+rVV10 relaxation, perturbation theory with a field and Allen–Feldman sums in our DFT code (104 atoms): 648 s on 16 vCPUs (AMD EPYC)."]}